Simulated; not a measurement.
{"formula": "Fe3Sn", "space_group": "I4/mmm", "property": "electric field gradients and quadrupole couplings", "method": {"name": "r²SCAN", "program": "dft", "known_error": "In our tests on 74 crystals, none a known magnet or with a U, 83 quadrupole couplings lay typically 10% from the measured ones, but small ones can be far off, and in four salts with nearly degenerate d orbitals Fe's Mössbauer splittings were mostly 1.6 to 3 times too large."}, "notes": ["The gradients are for atoms at rest. Vzz is the tensor's principal value of largest size. A site's number counts its element's sites in the structure's order.", "Spin–orbit coupling is left out, which can move the gradients at and beside Sn. In our tests it moved some heavy elements' by next to nothing, and Bi's in Bi₂Se₃ by over half.", "The gradients are those of the magnetic state, whose order, uneven filling of the orbitals or slight distortion can give a site a gradient or an asymmetry that the structure's symmetry forbids. Where it makes a site's atoms differ, the largest is given.", "The remaining notes are on the crystal's structure and ground state.", "r²SCAN puts the magnetic metals Cr, Fe and Co too low in energy beside many of their compounds, so one that has been made can seem unstable, most of all where that element is among its competing phases. r²SCAN puts grey tin, the reference for Sn, about 0.1 eV per atom too far below white tin, the metal (against the real difference in Mehl et al., arXiv:2010.07168). So a metal's formation energy can be about 0.1 eV too high for each Sn atom, as our fit to measured intermetallics also finds, with a wide scatter. That changes its energy above the hull only where elemental Sn is a competing phase.", "r²SCAN can give a metal moments that are too large, or that the real one lacks, and can choose the wrong order."], "caution": "Some of these results are doubtful; see the notes after them.", "values": {"sites": {"Fe1": {"Vzz_1e21_V_per_m2": -1.39, "asymmetry": 0.0, "Vzz_axis": "along c"}, "Fe2": {"Vzz_1e21_V_per_m2": 2.0, "asymmetry": 0.0, "Vzz_axis": "along c"}, "Sn": {"Vzz_1e21_V_per_m2": 0.7, "asymmetry": 0.0}}}, "structure": {"cell": {"a": 3.99, "c": 6.988}, "sites": [["Fe", "2a", 0, 0, 0], ["Fe", "4d", 0, 0.5, 0.25], ["Sn", "2b", 0, 0, 0.5]], "relaxed_in": "r²SCAN", "starting_structure": "a calculated one from the Open Quantum Materials Database"}, "ground_state": {"method": "r²SCAN", "program": "dft", "energy_above_hull_meV_per_atom": 119, "magnetic_order": "ferromagnetic"}, "notes_on_the_results": {"notes": ["By Löwdin's projections, Fe1's d orbitals hold 6.77 electrons, and dxy + dx²−y² − (dxz + dyz)/2 − dz² is +0.01, with z along the axis of Vzz; Fe2's d orbitals hold 6.81 electrons, and dxy + dx²−y² − (dxz + dyz)/2 − dz² is +0.02, with z along the axis of Vzz. These counts move charge from anions to cations, so they compare only between sites with like neighbours, and to about 0.03 electron. A positive imbalance makes Vzz more positive, but uneven p orbitals, which aren't counted, often outweigh it.", "At Sn, a coarser mesh of k-points may change the gradient by up to a quarter, or by 0.04 × 10²¹ V/m² where it is small.", "The remaining notes are on the crystal's structure and ground state.", "Another structure of this formula, a measured one (COD 1538363) in space group P6_3/mmc, lies 54 meV per atom below the crystal."]}, "run_times": {"this_property": ["r²SCAN single point with electric field gradients, 2 runs (4 atoms, spin-polarised): 40 s (7,776 k-points) and 62 s (18,432 k-points) on 16 vCPUs (AMD EPYC).", "r²SCAN single point (4 atoms, 3,888 k-points, spin-polarised): 85 s on 4 vCPUs (AMD EPYC).", "Together these used 33 vCPU-minutes."]}}